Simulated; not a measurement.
{"formula": "Sr3Sb2O", "space_group": "Pbam", "property": "relaxed structure and formation energy", "method": {"name": "r²SCAN+rVV10", "program": "dft"}, "notes": ["A learned potential took the relaxation's first steps, and DFT finished it. No distortion of lower symmetry was looked for, except any that an order of spins or orbitals brings, so the crystal may be unstable against one.", "The values with spin–orbit coupling rest on a further run, with no atom moved. All the others leave it out.", "The hull is built from a list of measured and predicted phases of these elements, in the same method. Most of those were relaxed by a learned potential and then loosely by DFT, which in a few left the potential's cell as it was.", "A label such as Sr1 counts that element's sites, in the structure's order.", "The formation energy is relative to fcc Sr (ferromagnetic in r²SCAN+rVV10, unlike the real metal; the moments lower that metal by about 8 meV per Sr atom), rhombohedral Sb and O₂ molecules.", "Our list of phases has no other structure of this formula, so none was compared."], "caution": "Some of these results are doubtful; see the notes after them.", "values": {"formation_energy_eV_per_atom": -1.748, "energy_above_hull_meV_per_atom": 45, "cohesive_energy_eV_per_atom": 4.13, "band_gap_eV": 0.33, "gap_is_direct": false, "least_direct_gap_eV": 0.47, "density_g_per_cm3": 5.0, "volume_Å3_per_atom": 28.91, "magnetic_order": "none", "formation_energy_with_spin_orbit_eV_per_atom": -1.749, "band_gap_with_spin_orbit_eV": 0.31, "least_direct_gap_with_spin_orbit_eV": 0.46, "dimensions_of_bonding": 3, "is_polar": false, "nearest_neighbours_Å": {"Sr–O": 2.38, "Sb–Sb": 2.85}, "neighbours": {"Sr1": "1 O at 2.38 Å and 6 Sb (2 at 3.47, 2 at 3.51 and 2 at 3.57 Å)", "Sr2": "1 O at 2.39 Å and 6 Sb (2 at 3.44, 2 at 3.51 and 2 at 3.57 Å)", "Sr3": "2 O at 2.49 Å (153° apart) and 4 Sb at 3.25 to 3.57 Å", "Sb1": "1 Sb at 2.86 Å and 8 Sr at 3.36 to 3.57 Å", "Sb2": "1 Sb at 2.85 Å and 8 Sr at 3.25 to 3.57 Å", "O": "4 Sr (1 at 2.38, 1 at 2.39 and 2 at 2.49 Å)"}, "shortest_distances_of_other_pairs_Å": {"Sr–Sr": 3.66}, "lowest_mixture_of_other_formulas": [{"formula": "Sr4Sb2O", "space_group": "I4/mmm", "share_of_atoms": 0.467, "formation_energy_eV_per_atom": -1.845, "structure_is_from": "the Materials Project"}, {"formula": "Sr2Sb3", "space_group": "P2_1/c", "share_of_atoms": 0.333, "formation_energy_eV_per_atom": -0.97, "structure_is_from": "the Materials Project"}, {"formula": "SrO", "space_group": "Fm-3m", "share_of_atoms": 0.2, "formation_energy_eV_per_atom": -3.043, "structure_is_from": "the Materials Project"}], "energy_above_that_mixture_meV_per_atom": 45}, "structure": {"cell": {"a": 11.822, "b": 12.132, "c": 4.838}, "sites": [["Sr", "4g", 0.029, 0.1732, 0], ["Sr", "4g", 0.1811, 0.5198, 0], ["Sr", "4h", 0.2463, 0.7375, 0.5], ["Sb", "4h", 0.0094, 0.3824, 0.5], ["Sb", "4h", 0.1175, 0.9746, 0.5], ["O", "4g", 0.2291, 0.1959, 0]], "relaxed_in": "r²SCAN+rVV10", "before_relaxation": {"source": "a guess, made by putting other elements into another crystal's structure, and relaxing or resizing it with learned potentials", "space_group": "Pbam", "cell": {"a": 11.925, "b": 12.263, "c": 4.841}, "sites": [["Sr", "4g", 0.0339, 0.1719, 0], ["Sr", "4g", 0.1804, 0.5247, 0], ["Sr", "4h", 0.2444, 0.7413, 0.5], ["Sb", "4h", 0.0094, 0.3825, 0.5], ["Sb", "4h", 0.1176, 0.9771, 0.5], ["O", "4g", 0.2309, 0.198, 0]]}}, "notes_on_the_results": {"notes": ["With a gap as narrow as this crystal's, r²SCAN+rVV10 can put the wrong valley lowest, as it does in Ge.", "The relaxed crystal is itself among the listed phases, one built by analogy with a form of Ba₃Sb₂O.", "No moments survive from a start with parallel spins.", "The band gap is indirect, from Γ to a point near k = (0.25, 0.5, 0). At their nearest, the two edges' k-points lie 0.29 Å⁻¹ apart. The least direct gap lies at a point near k = (0, 0.44, 0). Here k is in the reciprocal axes of the conventional cell.", "In r²SCAN+rVV10, a gap as narrow as this crystal's is often half the real one, or less."], "on_the_method": {"known_error": "On compounds with a large volume per atom in our tests, it missed measured formation enthalpies by 0.06 eV per atom and volumes by 1.7% on average. Its competing phases and elements may have used any of our builds. Put on one zero, their energies agreed within 0.13 meV per atom in nine of ten, but about one magnetic run in fifty ended in another state."}}, "run_times": {"relaxation_and_ground_state": ["The learned potential PET-MAD, first guess at the structure, which DFT may not use (24 atoms): 11 s on 4 vCPUs (AMD EPYC).", "r²SCAN+rVV10 single point, 3 runs (24 atoms): from 32 s (20 k-points, light settings) to 57 s (12 k-points, spin-polarised) on 4 vCPUs (Intel Xeon), summing to 2.1 min.", "r²SCAN+rVV10 single point, 2 runs (24 atoms): 11 s (20 k-points, spin-polarised, light settings) and 16 s (72 k-points) on 16 vCPUs.", "r²SCAN+rVV10 relaxation (24 atoms, 36 k-points, 6 steps): 30 s on 16 vCPUs (Intel Xeon).", "r²SCAN+rVV10 single point with band energies, 4 runs (24 atoms, 32 k-points): from 25 s (bands at 7 k-points) to 45 s (bands at 31 k-points) on 16 vCPUs (Intel Xeon), summing to 2.3 min.", "r²SCAN+rVV10+SOC single point with band energies (24 atoms, 20 k-points, bands at 15 k-points): 72 s on 16 vCPUs (Intel Xeon).", "Together these used 80 vCPU-minutes."]}}